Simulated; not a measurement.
{"formula": "La3BeCrS7", "space_group": "P6_3", "property": "phonon spectrum", "method": {"name": "harmonic phonons by finite displacements in r²SCAN", "program": "The DFT code for the forces and phonopy 4.13 for the interpolation, with our own scripts for the force constants and sums", "known_error": "In our tests of r²SCAN on magnetic insulators, mostly with a U, the highest optical frequency at Γ, without any longitudinal shift, was typically 1% from the measured one and at worst 35% (17 crystals), and the entropy, which lacks the spins' part, up to 22% too low (4)."}, "notes": ["The force constants are from frozen waves at 4 distinct wavevectors, on a superlattice that is at least 12 Å across.", "The LO–TO splitting is from Born charges and ε∞ found by perturbation theory with PBEsol+U, on the crystal as relaxed in PBEsol+U, with a U of 2.8 eV on Cr, so the longitudinal modes and the highest frequency are less sure than the rest.", "The optical frequencies at Γ are without the shift of the longitudinal modes.", "The sums over the modes are given whether or not the crystal survives to each temperature, and leave out anharmonicity, thermal expansion and the spins' part.", "An instability between the calculated wavevectors could be missed, as could a weak one to a uniform strain.", "The Debye temperature is that of a Debye spectrum with the same mean frequency, and can lie far from the usual one, which rests on the sound waves.", "The dispersion's lines are in the reciprocal axes of the conventional cell, and run from Γ up to the wave that doubles the primitive cell. A point with * is interpolated, which is least sure for the lowest branches, and can make a real mode imaginary. At ζ = 0 the longitudinal modes have their shift for that direction.", "The remaining notes are on the crystal's structure and ground state.", "r²SCAN can choose the wrong magnetic order, or give one to a crystal that really has none."], "caution": "The crystal's structure or ground state is in some doubt; see the notes after the results.", "structure": {"cell": {"a": 10.161, "c": 6.004}, "sites": [["La", "6c", 0.1422, 0.3907, 0], ["Be", "2b", "1/3", "2/3", 0.4135], ["Cr", "2a", 0, 0, 0.3019], ["S", "2b", "1/3", "2/3", 0.7632], ["S", "6c", 0.0794, 0.2153, 0.5557], ["S", "6c", 0.1117, 0.5914, 0.2857]], "relaxed_in": "r²SCAN", "starting_structure": "a calculated one from the Materials Project"}, "values": {"has_imaginary_modes": false, "highest_frequency_cm-1": 545, "optical_frequencies_at_gamma_cm-1": [58, 68, 68, 69, 69, 76, 77, 83, 83, 89, 100, 100, 119, 119, 126, 126, 143, 162, 164, 164, 170, 173, 173, 182, 186, 187, 187, 197, 197, 203, 203, 203, 208, 214, 218, 218, 221, 224, 224, 232, 232, 232, 232, 244, 244, 251, 251, 253, 264, 264, 279, 279, 281, 281, 285, 293, 303, 311, 312, 319, 327, 336, 336, 468, 468, 487, 487, 520, 528], "highest_longitudinal_frequency_at_gamma_cm-1": 535, "frequencies_at_zone_boundary_cm-1": {"M": [44, 46, 47, 49, 62, 68, 72, 74, 76, 80, 80, 86, 94, 94, 97, 111, 112, 114, 131, 145, 151, 165, 169, 178, 178, 183, 185, 187, 189, 191, 195, 198, 204, 205, 206, 206, 211, 215, 219, 221, 226, 228, 230, 233, 234, 238, 243, 249, 253, 254, 254, 259, 266, 273, 274, 283, 288, 300, 307, 309, 310, 315, 319, 323, 335, 337, 469, 481, 487, 490, 523, 526], "A": [50, 50, 52, 52, 71, 71, 72, 72, 76, 76, 97, 97, 108, 108, 117, 117, 127, 127, 136, 136, 139, 139, 161, 161, 161, 161, 168, 168, 184, 184, 196, 196, 203, 203, 204, 204, 216, 216, 224, 224, 228, 228, 235, 235, 237, 237, 251, 251, 254, 254, 277, 277, 283, 283, 286, 286, 295, 295, 295, 295, 300, 300, 316, 316, 328, 328, 478, 478, 478, 478, 545, 545], "L": [52, 52, 59, 59, 68, 68, 72, 72, 83, 83, 93, 93, 104, 104, 110, 110, 122, 122, 139, 139, 146, 146, 159, 159, 162, 162, 165, 165, 186, 186, 197, 197, 200, 200, 205, 205, 215, 215, 228, 228, 231, 231, 235, 235, 236, 236, 252, 252, 256, 256, 273, 273, 280, 280, 289, 289, 295, 295, 296, 296, 302, 302, 314, 314, 327, 327, 478, 478, 479, 479, 544, 544]}, "dispersion_cm-1": {"(ζ, 0, 0)": {"ζ = 0": [0, 0, 0, 58, 68, 68, 69, 69, 76, 77, 83, 83, 89, 100, 102, 119, 119, 126, 131, 143, 162, 164, 170, 173, 173, 182, 186, 187, 187, 193, 197, 197, 203, 203, 204, 208, 214, 218, 220, 221, 224, 224, 232, 232, 232, 234, 244, 250, 251, 251, 253, 264, 264, 279, 279, 281, 285, 293, 303, 304, 311, 312, 319, 327, 336, 338, 468, 482, 487, 487, 520, 528], "ζ = 1/4*": [26, 27, 43, 57, 62, 65, 71, 72, 74, 78, 82, 85, 87, 98, 104, 112, 114, 126, 130, 142, 158, 165, 169, 175, 176, 183, 184, 187, 188, 192, 195, 199, 203, 204, 205, 207, 212, 218, 219, 220, 225, 226, 231, 232, 234, 236, 243, 249, 253, 253, 253, 261, 266, 273, 278, 283, 287, 296, 305, 308, 311, 312, 319, 325, 336, 338, 468, 481, 487, 489, 521, 527], "ζ = 1/2": [44, 46, 47, 49, 62, 68, 72, 74, 76, 80, 80, 86, 94, 94, 97, 111, 112, 114, 131, 145, 151, 165, 169, 178, 178, 183, 185, 187, 189, 191, 195, 198, 204, 205, 206, 206, 211, 215, 219, 221, 226, 228, 230, 233, 234, 238, 243, 249, 253, 254, 254, 259, 266, 273, 274, 283, 288, 300, 307, 309, 310, 315, 319, 323, 335, 337, 469, 481, 487, 490, 523, 526]}, "(ζ, ζ, 0)": {"ζ = 0": [0, 0, 0, 58, 68, 68, 69, 69, 76, 77, 83, 83, 89, 100, 102, 119, 119, 126, 131, 143, 162, 164, 170, 173, 173, 182, 186, 187, 187, 193, 197, 197, 203, 203, 204, 208, 214, 218, 220, 221, 224, 224, 232, 232, 232, 234, 244, 250, 251, 251, 253, 264, 264, 279, 279, 281, 285, 293, 303, 304, 311, 312, 319, 327, 336, 338, 468, 482, 487, 487, 520, 528], "ζ = 1/3*": [44, 51, 53, 53, 61, 61, 71, 72, 72, 83, 83, 83, 96, 101, 102, 102, 116, 116, 122, 148, 148, 161, 172, 172, 179, 187, 187, 190, 190, 190, 193, 199, 199, 205, 207, 208, 208, 216, 219, 219, 227, 227, 234, 234, 234, 235, 246, 246, 253, 254, 254, 261, 261, 268, 282, 282, 287, 304, 304, 309, 310, 316, 320, 320, 336, 336, 470, 483, 483, 492, 524, 524], "ζ = 1/2": [44, 46, 47, 49, 62, 68, 72, 74, 76, 80, 80, 86, 94, 94, 97, 111, 112, 114, 131, 145, 151, 165, 169, 178, 178, 183, 185, 187, 189, 191, 195, 198, 204, 205, 206, 206, 211, 215, 219, 221, 226, 228, 230, 233, 234, 238, 243, 249, 253, 254, 254, 259, 266, 273, 274, 283, 288, 300, 307, 309, 310, 315, 319, 323, 335, 337, 469, 481, 487, 490, 523, 526]}, "(0, 0, ζ)": {"ζ = 0": [0, 0, 0, 59, 68, 68, 69, 69, 76, 83, 83, 85, 89, 100, 100, 119, 119, 126, 126, 143, 164, 164, 166, 173, 173, 173, 182, 187, 187, 193, 197, 197, 203, 203, 203, 214, 216, 218, 218, 221, 224, 224, 232, 232, 232, 232, 244, 244, 251, 251, 264, 264, 279, 279, 280, 281, 281, 285, 298, 303, 311, 313, 325, 327, 336, 336, 468, 468, 487, 487, 528, 535], "ζ = 1/4*": [36, 38, 57, 61, 62, 63, 64, 72, 76, 82, 83, 92, 101, 109, 114, 115, 118, 124, 130, 136, 150, 163, 164, 164, 166, 168, 173, 178, 183, 192, 194, 195, 199, 202, 204, 212, 216, 218, 218, 222, 227, 228, 230, 238, 239, 240, 245, 250, 252, 253, 265, 272, 278, 280, 283, 283, 285, 286, 293, 301, 310, 317, 323, 327, 327, 327, 471, 471, 484, 484, 537, 541], "ζ = 1/2": [50, 50, 52, 52, 71, 71, 72, 72, 76, 76, 97, 97, 108, 108, 117, 117, 127, 127, 136, 136, 139, 139, 161, 161, 161, 161, 168, 168, 184, 184, 196, 196, 203, 203, 204, 204, 216, 216, 224, 224, 228, 228, 235, 235, 237, 237, 251, 251, 254, 254, 277, 277, 283, 283, 286, 286, 295, 295, 295, 295, 300, 300, 316, 316, 328, 328, 478, 478, 478, 478, 545, 545]}}, "density_of_states": {"bin_width_cm-1": 40, "percent_of_modes": [1, 12, 11, 6, 15, 18, 12, 12, 4, 0, 0, 3, 3, 3]}, "mean_frequency_cm-1": 218, "mean_frequency_by_element_cm-1": {"La": 105, "Be": 457, "Cr": 224, "S": 231}, "debye_temperature_of_the_mean_frequency_K": 418, "widest_gap_cm-1": 130, "branch_groups": [{"branches": 66, "range_cm-1": [0, 338], "kinetic_energy_percent": {"S": 62, "La": 27}}, {"branches": 4, "range_cm-1": [468, 492], "kinetic_energy_percent": {"Be": 86, "S": 14}}, {"branches": 2, "range_cm-1": [520, 545], "kinetic_energy_percent": {"Be": 89, "S": 11}}], "zero_point_energy_meV_per_atom": 40.5, "vibrational_free_energy_meV_per_atom": {"50 K": 40, "100 K": 37, "200 K": 21, "298 K": -4, "600 K": -123, "1000 K": -340}, "vibrational_entropy_J_per_K_mol_atoms": {"50 K": 2.9, "100 K": 9.0, "200 K": 20.6, "298 K": 29.1, "600 K": 45.5, "1000 K": 58.0}, "isochoric_heat_capacity_J_per_K_mol_atoms": {"50 K": 5.4, "100 K": 12.9, "200 K": 20.0, "298 K": 22.4, "600 K": 24.2, "1000 K": 24.7}, "isochoric_specific_heat_at_298_K_J_per_g_K": 0.382, "mean_on_site_force_constant_N_per_m": {"La": 116, "Be": 117, "Cr": 173, "S": 111}, "rms_displacement_along_one_axis_at_298_K_Å": {"La": 0.094, "Be": 0.102, "Cr": 0.079, "S": 0.093}, "rms_displacement_along_one_axis_at_0_K_Å": {"La": 0.038, "Be": 0.07, "Cr": 0.042, "S": 0.052}, "rms_displacement_by_axis_at_298_K_Å": {"La": {"c": 0.105, "perpendicular to c": 0.088}, "Be": {"c": 0.093, "perpendicular to c": 0.106}, "Cr": {"c": 0.08, "perpendicular to c": 0.079}, "S": {"c": 0.093, "perpendicular to c": 0.093}}}, "ground_state": {"method": "r²SCAN", "program": "dft", "energy_above_hull_meV_per_atom": 25, "magnetic_order": "antiferromagnetic"}, "notes_on_the_results": {"notes": ["The zone's boundary is listed only where a wave doubles the cell. The softest mode there has 80% of its kinetic energy on La and 20% on S, and moves the atoms mostly perpendicular to c. La moves furthest.", "The forces are those of its calculated antiferromagnetic order at 0 K.", "The remaining notes are on the crystal's structure and ground state.", "Without a U, the gap in r²SCAN of a compound with moments on an open d shell can be several times too narrow."]}, "run_times": {"this_property": ["r²SCAN single point, 109 runs (spin-polarised): from 32 s (24 atoms, 72 k-points) to 3.4 min (48 atoms, 36 k-points) on 16 vCPUs, summing to 3.1 h.", "PBEsol+U single point (24 atoms, 36 k-points, spin-polarised): 41 s on 4 vCPUs (AMD EPYC).", "PBEsol+U single point (24 atoms, 112 k-points, spin-polarised): 22 s on 16 vCPUs (AMD EPYC).", "PBEsol+U relaxation (24 atoms, 36 k-points, spin-polarised, 7 steps): 50 s on 16 vCPUs (Intel Xeon).", "PBEsol+U single point with band energies, 2 runs (24 atoms, 112 k-points, spin-polarised): 41 s (bands at 13 k-points) and 60 s (bands at 60 k-points) on 16 vCPUs.", "PBEsol+U DFPT permittivity and Born charges with their ground state (24 atoms, 96 k-points, further k-points of its own for the field's response, spin-polarised): 2.6 min on 16 vCPUs (AMD EPYC).", "phonopy, phonon spectrum and thermal properties from given force constants (24 atoms): 4 s on 4 vCPUs (AMD EPYC).", "phonopy, phonon density of states from given force constants (24 atoms): 3 s on 4 vCPUs (AMD EPYC).", "phonopy, phonon dispersion from given force constants (24 atoms): 1 s on 4 vCPUs (AMD EPYC).", "Together these used 51 vCPU-hours."]}}